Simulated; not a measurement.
{"formula": "Sr2CaMg6", "space_group": "P6/mmm", "property": "electric field gradients and quadrupole couplings", "method": {"name": "r²SCAN", "program": "dft", "known_error": "In our tests on 74 crystals, 83 quadrupole couplings of various elements lay typically 10% from the measured ones, and within 25% four times in five, though small ones can be far off."}, "notes": ["The gradients are for atoms at rest. Vzz is the tensor's principal value of largest size. A coupling is the size of eQVzz/h, for the isotope's tabulated quadrupole moment Q (Stone, IAEA, INDC(NDS)-0833, 2021)."], "caution": "Some of these results are doubtful; see the notes after them.", "structure": {"cell": {"a": 9.381, "c": 3.716}, "sites": [["Sr", "2c", "1/3", "2/3", 0], ["Ca", "1a", 0, 0, 0], ["Mg", "6k", 0.3288, 0, 0.5]], "relaxed_in": "r²SCAN", "starting_structure": "a calculated one from the Alexandria database"}, "values": {"sites": {"Sr": {"Vzz_1e21_V_per_m2": 3.01, "asymmetry": 0.0, "isotope": "87Sr", "quadrupole_coupling_size_MHz": 22.2, "highest_NQR_line_MHz": 3.7}, "Ca": {"Vzz_1e21_V_per_m2": -0.92, "asymmetry": 0.0, "isotope": "43Ca", "quadrupole_coupling_size_MHz": 0.903, "highest_NQR_line_MHz": 0.193}, "Mg": {"Vzz_1e21_V_per_m2": 1.43, "asymmetry": 0.1, "Vzz_axis": "along c", "isotope": "25Mg", "quadrupole_coupling_size_MHz": 6.89, "highest_NQR_line_MHz": 2.06}}}, "ground_state": {"method": "r²SCAN", "program": "dft", "energy_above_hull_meV_per_atom": 111, "magnetic_order": "none"}, "notes_on_the_results": {"notes": ["At Sr and Ca, a coarser mesh of k-points may change the gradient by up to a quarter, or by 0.04 × 10²¹ V/m² where it is small."]}, "run_times": {"this_property": ["r²SCAN single point with electric field gradients (9 atoms, 1,782 k-points): 16 s on 16 vCPUs (Intel Xeon).", "r²SCAN single point with electric field gradients (9 atoms, 833 k-points): 39 s on 4 vCPUs (Intel Xeon).", "Together these used 6.9 vCPU-minutes."]}}